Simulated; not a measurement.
{"formula": "Ce6CrSi2S14", "space_group": "P1", "property": "a calculation that gave no result", "of": {"calculation": "a calculation of field gradients", "settings": {"element": "S", "spin_orbit": false}}, "method": {"name": "a calculation of field gradients, for the crystal as relaxed in r²SCAN", "program": "dft"}, "notes": ["The remaining notes are on the crystal's structure and ground state.", "r²SCAN leaves the 4f electron of trivalent Ce at the Fermi level, which can make an insulator a metal. A partly filled 4f shell has several states in r²SCAN, and a calculation can end in one that is up to 0.1 eV per atom above the lowest.", "Beside the open 4f shell of trivalent Ce, Eu or Yb, the gap in r²SCAN usually opens at the 4f levels, and was 4 to 8 times too narrow in our tests on five oxides.", "r²SCAN can choose the wrong magnetic order, or give one to a crystal that really has none."], "caution": "The crystal's structure or ground state is in some doubt; see the notes after the results.", "structure": {"cell": {"a": 5.757, "b": 10.175, "c": 10.282, "alpha": 119.43, "beta": 90.31, "gamma": 90.04}, "sites": [["Ce", "1a", 0, 0, 0], ["Ce", "1a", 0.0007, 0.5222, 0.1062], ["Ce", "1a", 0.0035, 0.4084, 0.5124], ["Ce", "1a", 0.5038, 0.876, 0.2346], ["Ce", "1a", 0.5061, 0.2876, 0.7477], ["Ce", "1a", 0.5084, 0.7658, 0.6432], ["Cr", "1a", 0.2387, 0.643, 0.8723], ["Si", "1a", 0.0933, 0.9753, 0.5419], ["Si", "1a", 0.5854, 0.3122, 0.2059], ["S", "1a", 0.0071, 0.7224, 0.7185], ["S", "1a", 0.009, 0.4084, 0.793], ["S", "1a", 0.2213, 0.3098, 0.2044], ["S", "1a", 0.231, 0.7552, 0.402], ["S", "1a", 0.2315, 0.1195, 0.4653], ["S", "1a", 0.233, 0.0531, 0.7602], ["S", "1a", 0.4696, 0.5614, 0.0256], ["S", "1a", 0.4696, 0.8782, 0.9576], ["S", "1a", 0.4858, 0.4778, 0.6196], ["S", "1a", 0.7241, 0.2354, 0.9879], ["S", "1a", 0.7253, 0.1657, 0.2795], ["S", "1a", 0.7261, 0.5322, 0.3468], ["S", "1a", 0.7288, 0.9776, 0.5439], ["S", "1a", 0.9912, 0.8109, 0.1282]], "relaxed_in": "r²SCAN", "starting_structure": "a guess, made by putting other elements into another crystal's structure, and relaxing or resizing it with learned potentials"}, "ground_state": {"method": "r²SCAN", "program": "dft", "energy_above_hull_meV_per_atom": 0, "magnetic_order": "ferromagnetic", "kind_of_order_is_decided_in_this_method": false}, "notes_on_the_results": {"notes": ["The electrons settled in another state when they were calculated again.", "The remaining notes are on the crystal's structure and ground state.", "The crystal's relaxation began in space group P3 with 23 atoms in the primitive cell, and didn't keep that symmetry.", "The magnetic order is undecided, since an order that lay near or below parallel spins in rougher runs has no final run on this structure."]}, "run_times": {"this_calculation": ["r²SCAN single point with electric field gradients, with its SCF unconverged, 6 runs (23 atoms, 288 k-points, spin-polarised): 46 to 88 min each on 16 vCPUs (Intel Xeon), summing to 6.3 h.", "r²SCAN single point with electric field gradients, 3 runs (23 atoms, 288 k-points, spin-polarised): 86 min to 3.5 h each on 32 vCPUs (Intel Xeon), summing to 6.9 h.", "Together these used 322 vCPU-hours."]}}